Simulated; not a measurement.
{"formula": "Zn3P6N12Cl", "space_group": "R3m", "property": "relaxed structure and formation energy", "method": {"name": "r²SCAN", "program": "dft", "known_error": "On compounds other than oxides and halides in our tests, it missed measured formation enthalpies by 0.06 eV per atom and volumes by 1.6% on average. Its competing phases and elements may have used any of our builds. Put on one zero, their energies agreed within 0.13 meV per atom in nine of ten, but about one magnetic run in fifty ended in another state."}, "notes": ["The hull is built from a list of measured and predicted phases of these elements, in the same method. Most of those were relaxed by a learned potential and then loosely by DFT, which in a few left the potential's cell as it was.", "The states at the Fermi level are averaged over about 0.1 eV.", "A label such as N1 counts that element's sites, in the structure's order.", "The formation energy is relative to hcp Zn, black P (measured enthalpies usually start from red P or else from white P, which lies higher), N₂ molecules and Cl₂ molecules.", "Our list of phases has no other structure of this formula, so none was compared.", "The relaxed crystal is itself among the listed phases, one from the Materials Project."], "caution": "Some of these results are doubtful; see the notes after them.", "structure": {"cell": {"a": 11.624, "c": 7.158}, "sites": [["Zn", "9b", 0.1196, 0.8804, 0], ["P", "18c", 0.0012, 0.2482, 0.6209], ["N", "9b", 0.0922, 0.9078, 0.5866], ["N", "9b", 0.183, 0.817, 0.2121], ["N", "18c", 0.0018, 0.2781, 0.8455], ["Cl", "3a", 0, 0, 0.0783]], "relaxed_in": "r²SCAN", "before_relaxation": {"source": "a calculated one from the Materials Project", "space_group": "R3m", "cell": {"a": 11.705, "c": 7.209}, "sites": [["Zn", "9b", 0.1188, 0.8812, 0], ["P", "18c", 0.0013, 0.2482, 0.6203], ["N", "9b", 0.0921, 0.9079, 0.5866], ["N", "9b", 0.1834, 0.8166, 0.211], ["N", "18c", 0.0016, 0.2781, 0.8444], ["Cl", "3a", 0, 0, 0.0941]]}}, "values": {"formation_energy_eV_per_atom": -0.559, "energy_above_hull_meV_per_atom": 40, "cohesive_energy_eV_per_atom": 4.35, "band_gap_eV": 0.0, "states_at_fermi_level_per_eV_per_atom": 0.31, "unenhanced_sommerfeld_coefficient_mJ_per_K2_per_mol_of_atoms": 0.72, "density_g_per_cm3": 3.48, "volume_Å3_per_atom": 12.69, "magnetic_order": "ferromagnetic", "kind_of_order_is_decided_in_this_method": false, "net_moment_μB_per_formula_unit": 1.0, "dimensions_of_bonding": 3, "is_polar": true, "nearest_neighbours_Å": {"P–N": 1.59, "Zn–N": 1.98, "Zn–Cl": 2.47}, "neighbours": {"Zn": "3 N at 1.98 Å and 1 Cl at 2.47 Å [ZnN₃Cl tetrahedron, angles 107 to 117°]", "P": "4 N (1 at 1.59 and 3 at 1.64 Å)", "N1": "2 P at 1.59 Å (129° apart)", "N2": "2 P at 1.64 Å (124° apart) and 1 Zn at 1.98 Å", "N3": "2 P at 1.64 Å (127° apart) and 1 Zn at 1.98 Å", "Cl": "3 Zn at 2.47 Å"}, "lowest_mixture_of_other_formulas": [{"formula": "ZnP2N4", "space_group": "R-3", "share_of_atoms": 0.795, "formation_energy_eV_per_atom": -0.569, "structure_is_by_analogy": true}, {"formula": "P3N5", "space_group": "C2/c", "share_of_atoms": 0.121, "formation_energy_eV_per_atom": -0.421, "structure_is_from": "the Materials Project"}, {"formula": "ZnCl2", "space_group": "I-42d", "share_of_atoms": 0.068, "formation_energy_eV_per_atom": -1.381, "structure_is_from": "the Materials Project"}, {"formula": "N2", "space_group": "Pa-3", "share_of_atoms": 0.015, "formation_energy_eV_per_atom": -0.016, "structure_is_from": "the Materials Project"}], "energy_above_that_mixture_meV_per_atom": 40}, "notes_on_the_results": {"notes": ["DFT reaches this structure both by itself and after a learned potential has taken the relaxation's first steps. No distortion of lower symmetry was looked for, except any that an order of spins or orbitals brings, so the crystal may be unstable against one.", "Through its 3 N and 1 Cl, Zn shares corners with 2 Zn (Zn–Cl–Zn 115°) and 6 P. Through its 4 N, P shares corners with 3 Zn and 4 P (P–N–P 124 to 129°).", "The magnetic order is undecided, since the lowest states are too close to rank with confidence. DFT often gives a metal weak moments that the real one lacks, so this one's may not be real.", "Its Fermi level lies about 0.2 eV below a gap of about 4.2 eV, with 1 hole between them for every 22 atoms. A functional without exact exchange, or a high symmetry, can spread out a carrier that the real crystal traps."]}, "run_times": {"relaxation_and_ground_state": ["The learned potential PET-MAD, first guess at the structure, which DFT may not use (22 atoms): 16 s on 4 vCPUs (AMD EPYC).", "r²SCAN single point, 3 runs (22 atoms): from 13 s (5×5×5 k-mesh, light settings) to 19 s (32 k-points, spin-polarised) on 4 vCPUs (Intel Xeon), summing to 50 s.", "r²SCAN single point, 11 runs: from 6 s (22 atoms, 5×5×5 k-mesh, spin-polarised, light settings) to 56 s (44 atoms, 80 k-points, spin-polarised, light settings) on 16 vCPUs, summing to 4.3 min.", "r²SCAN relaxation, 3 runs (22 atoms): from 11 s (4×4×4 k-mesh, spin-polarised, 5 steps) to 28 s (175 k-points, 4 steps) on 16 vCPUs, summing to 64 s.", "r²SCAN single point with band energies, 3 runs (22 atoms, 7×7×7 k-mesh, spin-polarised): from 19 s (bands at 12 k-points) to 50 s (bands at 103 k-points) on 16 vCPUs, summing to 1.8 min.", "Together these used 2.0 vCPU-hours."]}}